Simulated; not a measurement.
{"formula": "Ba5Ga2N4", "space_group": "Cmce", "property": "electric field gradients and quadrupole couplings", "method": {"name": "r²SCAN+rVV10", "program": "dft", "known_error": "In our tests on 74 crystals, none a known magnet or with a U, 83 quadrupole couplings lay typically 10% from the measured ones, but small ones can be far off, and in four salts with nearly degenerate d orbitals Fe's Mössbauer splittings were mostly 1.6 to 3 times too large."}, "notes": ["The gradients are for atoms at rest. Vzz is the tensor's principal value of largest size. A coupling is the size of eQVzz/h, for the isotope's tabulated quadrupole moment Q (Stone, IAEA, INDC(NDS)-0833, 2021). A site's number counts its element's sites in the structure's order.", "The gradients are those of the magnetic state, whose order, uneven filling of the orbitals or slight distortion can give a site a gradient or an asymmetry that the structure's symmetry forbids. Where it makes a site's atoms differ, the largest is given. An NQR line leaves out the hyperfine field of that order, which would split it."], "caution": "Some of these results are doubtful; see the notes after them.", "structure": {"cell": {"a": 5.553, "b": 12.084, "c": 16.197}, "sites": [["Ba", "4a", 0, 0, 0], ["Ba", "8f", 0, 0.1033, 0.3263], ["Ba", "8f", 0, 0.2288, 0.5881], ["Ga", "8f", 0, 0.0972, 0.8165], ["N", "8f", 0, 0.0609, 0.1618], ["N", "8f", 0, 0.1925, 0.9121]], "relaxed_in": "r²SCAN+rVV10", "starting_structure": "a guess, made by putting other elements into another crystal's structure, and relaxing or resizing it with learned potentials"}, "values": {"sites": {"Ba1": {"Vzz_1e21_V_per_m2": -35.4, "asymmetry": 0.9, "isotope": "137Ba", "quadrupole_coupling_size_MHz": 202, "highest_NQR_line_MHz": 114}, "Ba2": {"Vzz_1e21_V_per_m2": 18.4, "asymmetry": 0.33, "isotope": "137Ba", "quadrupole_coupling_size_MHz": 105, "highest_NQR_line_MHz": 53.5}, "Ba3": {"Vzz_1e21_V_per_m2": -17.5, "asymmetry": 0.29, "isotope": "137Ba", "quadrupole_coupling_size_MHz": 99.8, "highest_NQR_line_MHz": 50.6}, "Ga": {"Vzz_1e21_V_per_m2": 14.1, "asymmetry": 0.6, "Vzz_axis": "along a", "isotope": "69Ga", "quadrupole_coupling_size_MHz": 58.2, "highest_NQR_line_MHz": 30.8}, "N1": {"Vzz_1e21_V_per_m2": -3.79, "asymmetry": 0.8, "isotope": "14N", "quadrupole_coupling_size_MHz": 1.88, "highest_NQR_line_MHz": 1.78}, "N2": {"Vzz_1e21_V_per_m2": 4.1, "asymmetry": 0.71, "isotope": "14N", "quadrupole_coupling_size_MHz": 2.02, "highest_NQR_line_MHz": 1.88}}}, "ground_state": {"method": "r²SCAN+rVV10", "program": "dft", "energy_above_hull_meV_per_atom": 73, "magnetic_order": "antiferromagnetic"}, "notes_on_the_results": {"notes": ["By Löwdin's projections, Ga's p orbital along the axis of Vzz holds 0.55 electrons, and the two across it 0.62 each on average. These counts move charge from anions to cations, so they compare only between sites with like neighbours, and to about 0.03 electron. In our tests an imbalance of under 0.2 electron followed the gradient poorly.", "At Ba1, Ba2, Ba3, N1 and N2, a coarser mesh of k-points may change the gradient by up to a quarter, or by 0.04 × 10²¹ V/m² where it is small.", "Where the asymmetry is near 1, Vzz's sign and axis say little.", "The remaining notes are on the crystal's structure and ground state.", "Each spin is spread over several atoms or lies between them. The spin density's absolute value adds up to 0.81 μB per formula unit, and the moments within atomic spheres, without their signs, to 0.08. The state that counts as parallel spins has a net moment of 0.68 μB per formula unit. DFT often gives a metal weak moments that the real one lacks, so this one's may not be real.", "The ground state's bands, in r²SCAN+rVV10, touch or overlap only slightly, and that functional can close a real gap.", "Another opposed order of its spins, which wasn't relaxed, may lie as low, and would have somewhat different moments and bands."]}, "run_times": {"this_property": ["r²SCAN+rVV10 single point with electric field gradients, 2 runs (44 atoms, spin-polarised): 11 min (48 k-points) and 23 min (108 k-points) on 16 vCPUs (Intel Xeon).", "r²SCAN+rVV10 single point (44 atoms, 96 k-points, spin-polarised): 20 min on 16 vCPUs (Intel Xeon).", "Together these used 14 vCPU-hours."]}}